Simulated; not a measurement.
{"formula": "Cu2ZnGeS4", "space_group": "I-4", "property": "relaxed structure and ground state", "method": {"name": "vdW-DF2", "program": "VASP 6.6.1", "in_general": "The crystal is relaxed with density functional theory in VASP, a plane-wave PAW code, using vdW-DF2, a nonlocal van der Waals functional, with spin. DFT starts from a learned potential's guess (PET-MAD or PET-OMat) where that lies near the starting structure, and from the starting structure too where the guess goes far. A few collinear magnetic orders are tried wherever a moment survives, and the relaxation keeps the starting symmetry unless such an order lowers it. All this is at 0 K, for perfectly ordered crystals, without zero-point energy, spin–orbit coupling or a Hubbard U. VASP gives the energies, forces and stresses, and our own optimiser moves the atoms and the cell, with the stress corrected for the finite cutoff."}, "values": {"volume_Å3_per_atom": 20.98, "density_g_per_cm3": 3.89, "formation_energy_eV_per_atom": -0.531, "band_gap_eV": 0.0, "magnetic_order": "none"}, "structure": {"cell": {"a": 5.535, "c": 10.958}, "sites": [["Cu", "2a", 0, 0, 0], ["Cu", "2c", 0, 0.5, 0.25], ["Zn", "2b", 0, 0, 0.5], ["Ge", "2d", 0, 0.5, 0.75], ["S", "8g", 0.2433, 0.2509, 0.8735]], "relaxed_in": "vdW-DF2", "starting_structure": "a calculated one from the Materials Cloud three-dimensional crystals database, as copied in the data set Massive Atomic Diversity", "before_relaxation": {"space_group": "I-4", "cell": {"a": 5.267, "c": 10.484}, "sites": [["Cu", "2a", 0, 0, 0], ["Cu", "2c", 0, 0.5, 0.25], ["Zn", "2b", 0, 0, 0.5], ["Ge", "2d", 0, 0.5, 0.75], ["S", "8g", 0.2442, 0.2461, 0.8736]]}}, "notes_on_the_results": {"notes": ["Relaxed Cu₂ZnGeS₄: space group I-4, 8 atoms in the primitive cell, 20.98 Å³ per atom, 3.89 g/cm³", "Neighbours: Cu1 has 4 S at 2.38 Å [CuS₄ tetrahedron]. Cu2 has 4 S at 2.40 Å [CuS₄ tetrahedron]. Zn has 4 S at 2.42 Å [ZnS₄ tetrahedron]. Ge has 4 S at 2.36 Å [GeS₄ tetrahedron]. S has 1 Ge at 2.36 Å, 2 Cu at 2.38 and 2.40 Å and 1 Zn at 2.42 Å. The shortest Cu–Cu distance is 3.89 Å, Cu–Zn 3.89 Å, Cu–Ge 3.89 Å and Zn–Ge 3.89 Å.", "Formation energy: −0.531 eV per atom, from fcc Cu (space group Fm-3m), hcp Zn (space group P6_3/mmc), Ge (space group Fd-3m) and orthorhombic S₈ (space group Fddd).", "Magnetism: no moments. No lower state came from starting with parallel spins.", "Band gap (vdW-DF2): none, or under 0.05 eV, as the valence and conduction bands touch or nearly do. They are at most 0.04 eV apart, and the search goes no further. The density of states at the Fermi level, averaged over about 0.1 eV, is under 0.02 per eV per atom."]}, "run_times": {"this_calculation": ["VASP, vdW-DF2 single point, 4 runs (8 atoms): from 34 s (32 k-points, spin-polarised, light settings) to 66 s (128 k-points, spin-polarised, light settings) on 16 vCPUs, summing to 3.3 min.", "The learned potential PET-OMat, finite-difference Hessian to precondition DFT's relaxation, 2 runs (8 atoms): 8 to 9 s each on 4 vCPUs (AMD EPYC).", "VASP, vdW-DF2 relaxation, 2 runs (8 atoms, 3 steps): 88 s (75 k-points) and 2.1 min (128 k-points) on 16 vCPUs (Intel Xeon).", "VASP, vdW-DF2 single point with band energies (8 atoms, 245 k-points, bands at 597 k-points): 5.0 min on 16 vCPUs (AMD EPYC).", "Together these used 3.2 vCPU-hours."]}}